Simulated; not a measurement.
{"property": "hyperfine couplings of a paramagnetic defect, as ESR and ENDOR would see them", "host": "monoclinic HfO₂", "formula": "HfO2", "defect": "F on a site of O next to N on a site of O", "symbol": "F_O–N_O", "charge": 1, "spin_S": "1/2", "lies_on": "site 2 of O's 2 kinds (3 Hf at a mean 2.08 Å in the crystal) and site 2 of O's 2 kinds (3 Hf at a mean 2.08 Å in the crystal)", "method": "Every coupling is calculated by DFT, and not measured, in the plane-wave PAW program VASP 6.6.1 (a patched build), with the tensors as in Szász, Hornos, Marsman and Gali (Phys. Rev. B 88, 075202). Each is under its method's name: the screened hybrid HSE06; DD-PBE0, an unscreened hybrid with a share of 1/ε∞ = 0.22 of exact exchange (with ε∞ from r²SCAN in our DFT code); the meta-GGA r²SCAN; or the GGA PBEsol. With less exact exchange a trapped carrier tends to spread further. The cell has 144 sites, on r²SCAN's lattice from our DFT code, with the Γ point alone, a cutoff of 400 eV and the PAW files F, Hf_sv, N and O. The starting structure and the spin came from an earlier search over sites, shapes and spins, in r²SCAN and HSE06 in our DFT code. HSE06 relaxed it at that spin, aiming at forces under 0.05 eV/Å. Each method was then made self-consistent at that one structure and spin, from HSE06's orbitals. The contact term includes VASP's perturbative term for the core's polarisation at F, N and O, which VASP finds with a GGA's potential in every method. It leaves out the frozen core's polarisation at Hf. No quadrupole coupling is given for Hf, as the field gradient there depends too much on the PAW file or on spin–orbit coupling. The calculation is scalar-relativistic, with no spin–orbit coupling, and so has no g shift and no orbital term. It has no vibrations either. Nuclear spins, moments and abundances are from EasySpin's table, after Stone (IAEA INDC(NDS)-0658 and 0650).", "lab_check": "For nuclei other than transition-metal guests' own, the method passed its check against 73 measured couplings of 45 centres: HSE06's median error in a coupling's size was 7%, with 65 within 30%. DD-PBE0's was 7%, r²SCAN's 10% and PBEsol's 19%. HSE06's median error in 16 measured quadrupole couplings' sizes was 8%, and 58 of 71 centres had the point group of their source's model. Signs weren't checked, and many of the measured values were read from abstracts or from others' tables. Another 8 measured centres have no finished calculation.", "known_error": "In tests in HSE06 on a few centres, the largest coupling of the atom with the most spin changed by up to 7% in a cell twice as large (5 centres, in SiC, AlN, Si₃N₄ and HfO₂), by up to 3% with a higher cutoff and finer grids (9 centres), and by under 1% when relaxed further (10). In the first two of those tests, weaker couplings changed by up to 11% and 6%. All of those were at the Γ point. For five more centres in smaller cells of InGaZnO₄, In₂O₃ and ZnO, three of them at a mean-value point, the higher cutoff and finer grids changed none by over 4%. In narrower gaps the spin reaches further, and the errors are larger: for Se⁺ in Si, in PBEsol, 512 sites on a mesh changed the nearest Si's coupling by about 20%, and a weaker one by over a factor of two. Each PAW file was tested on a few small radicals or free ions, against all-electron X2C in PySCF in the same functional, with the coupling's operator by our own code. Each isotope below has VASP's error in a for the worst test with s-like spin, and for the worst with pure p or d spin, whose a comes from polarisation alone, where there was such a test. Those errors are percentages of the all-electron HSE06 value, and a positive one lies on the side away from zero. With p or d spin, much of r²SCAN's and PBEsol's difference from HSE06 in a is this error in the core's treatment, so b and the atoms' spins compare the functionals more fairly. The field gradients weren't tested in that way. Quadrupole couplings of B, Zn, Ga, Ge and In may be somewhat off. Searching 61 defects again, with three times the random moves, found a lower state at 7 of their 183 stable charges (4%).", "definitions": "Couplings are for H = S·A·I, with the state's whole spin S, and include the sign of the isotope's magnetic moment. The isotropic part a is the contact term. The axial part b is half of the dipolar principal value of largest size, so an axial tensor has a + 2b along its axis and a − b across it. At g = 2, 28.0 MHz splits a line by 1 mT. Vzz is the electric field gradient's principal value of largest size, and η is |Vxx − Vyy|/|Vzz|. In the methods other than HSE06, b and Vzz are from the principal values whose axes lie nearest to HSE06's. An atom's spin is the net spin, in electrons, of all the space that is nearer to it than to any other atom, so a vacancy's is shared among its neighbours. The parts by angular momentum are those within its PAW sphere, which misses much of a diffuse orbital and can take in some of a neighbour's. Places are in Å from the defect's middle. They and the axes are in the Cartesian frame of the primitive cell below. A small v is a vacancy.", "notes": ["In the search this charge was never the lowest, at any Fermi level in the gap, so it would be seen only out of equilibrium, as after light or irradiation."], "structure_in_HSE06": {"in_words": "One F lies on a 3-fold site of O, with 3 Hf at 2.17 to 2.28 Å, 5 O at 2.48 to 2.74 Å and 1 N at 2.76 Å. One N lies on a 3-fold site of O, with 3 Hf at 2.10 to 2.18 Å and 3 O at 2.60 to 2.72 Å. Those two atoms are 2.76 Å apart.", "atoms_as_element_x_y_z_spin": ["F -0.21 -1.27 -0.49 0.01", "N 0.21 1.27 0.49 0.85", "Hf 1.61 -0.12 -0.23 0.01", "Hf -1.51 2.47 0.21 0.00", "Hf -1.53 -2.83 0.26 0.00", "Hf 0.99 2.03 2.38 -0.01", "Hf -1.04 -0.52 -2.47 0.00", "O -2.48 -1.69 -1.40 0.00", "O 0.71 0.49 -2.09 0.02", "O 2.62 0.91 1.39 0.01", "O -0.73 3.12 2.10 0.00", "O -0.71 -2.05 2.05 0.00", "O -0.18 0.51 3.07 0.04", "O 0.25 -3.79 0.47 0.00", "O 0.14 -2.06 -3.10 0.00", "O 2.10 -1.61 1.17 0.00", "O -0.27 3.91 -0.53 0.03", "O -2.11 0.97 -1.23 0.00", "O -2.54 0.90 1.40 0.01", "O 2.53 -1.69 -1.45 0.00"]}, "spin_on_all_atoms_by_element": {"HSE06": {"F": 0.01, "Hf": 0.0, "N": 0.85, "O": 0.14}, "DD-PBE0": {"F": 0.01, "Hf": 0.0, "N": 0.84, "O": 0.15}, "r²SCAN": {"F": 0.01, "Hf": 0.0, "N": 0.83, "O": 0.17}, "PBEsol": {"F": 0.01, "Hf": 0.01, "N": 0.76, "O": 0.23}}, "isotopes": {"¹⁴N": {"I": "1", "γ/2π_MHz/T": 3.078, "Q_barn": 0.02044, "natural_abundance_percent": 99.632, "tests_on_radicals": {"with s-like spin": {"all_electron_a_in_HSE06_MHz": 127, "VASP's_error_percent": {"HSE06": 2, "r²SCAN": 13, "PBEsol": 5}}, "with pure p spin": {"all_electron_a_in_HSE06_MHz": 26.2, "VASP's_error_percent": {"HSE06": 6, "r²SCAN": 67, "PBEsol": 22}}, "VASP's_error_in_b_in_HSE06_percent": 3}}, "¹⁹F": {"I": "1/2", "γ/2π_MHz/T": 40.078, "natural_abundance_percent": 100.0, "tests_on_radicals": {"with s-like spin": {"all_electron_a_in_HSE06_MHz": 999, "VASP's_error_percent": {"HSE06": -1, "r²SCAN": 7, "PBEsol": 0}}, "with pure p spin": {"all_electron_a_in_HSE06_MHz": 153, "VASP's_error_percent": {"HSE06": 32, "r²SCAN": 205, "PBEsol": 59}}, "VASP's_error_in_b_in_HSE06_percent": 1}}, "¹⁷O": {"I": "5/2", "γ/2π_MHz/T": -5.774, "Q_barn": -0.0256, "natural_abundance_percent": 0.038, "tests_on_radicals": {"with s-like spin": {"all_electron_a_in_HSE06_MHz": -275, "VASP's_error_percent": {"HSE06": 3, "r²SCAN": 15, "PBEsol": 6}}, "with pure p spin": {"all_electron_a_in_HSE06_MHz": -58.8, "VASP's_error_percent": {"HSE06": 5, "r²SCAN": 69, "PBEsol": 19}}, "VASP's_error_in_b_in_HSE06_percent": 2}}, "¹⁷⁷Hf": {"I": "7/2", "γ/2π_MHz/T": 1.728, "Q_barn": 3.37, "natural_abundance_percent": 18.6, "tests_on_radicals": {"with pure d spin": "none", "with s-like spin": {"all_electron_a_in_HSE06_MHz": 511, "VASP's_error_percent": {"HSE06": 10, "r²SCAN": 10, "PBEsol": 12}}, "VASP's_error_in_b_in_HSE06_percent": -7}}}, "about_the_shells": "No symmetry was imposed on the runs. The approximate point group has those of the crystal's operations that keep the nearby atoms within 0.07 Å (0.2 Å in a flexible network, if its bonds match), and the main spins and their couplings within 15%, in HSE06 or on a mesh if one was run. Spins and tensors are averaged over it, since the supercell and its k-point often have less symmetry than the defect. Where they split like nuclei by more than that, the group found is too low. A shell is the nuclei of one element that lie about as far from the defect's middle and whose principal values match within about 5% of the largest, by symmetry or by chance. Its values are their mean, and its place, neighbours and axis are those of one of them. Only the defect's own atoms, those with the most spin and the most strongly coupled are given, and none that lies nearly as close to the defect's image in the next cell. The values are for one frozen structure, whose spin can be gathered on fewer atoms than ESR finds. A real centre that hops or tunnels between like distortions shows their average, and one on another of the host's sites may differ.", "approximate_point_group": "C1", "shells": [{"nucleus": "¹⁴N", "count": 1, "role": "the defect's own and the one with the most spin in HSE06", "place_Å": "0.21 1.27 0.49", "neighbours": "3 Hf at 2.10 to 2.18 Å", "spin_on_each_atom": {"HSE06": 0.848, "DD-PBE0": 0.842, "r²SCAN": 0.826, "PBEsol": 0.756}, "spin_in_its_sphere_in_HSE06": {"s": 0.016, "p": 0.51}, "isotropic_a_MHz": {"HSE06": 16.5, "DD-PBE0": 15.8, "r²SCAN": 40.4, "PBEsol": 13.1}, "core's_part_of_a_in_HSE06_MHz": -36.3, "axial_b_MHz": {"HSE06": 36.2, "DD-PBE0": 36.0, "r²SCAN": 36.0, "PBEsol": 32.2}, "principal_values_in_HSE06_MHz": [88.8, -20.1, -19.4], "axis_of_b_in_HSE06": "0.50 0.65 -0.57", "quadrupole_coupling_eQVzz/h_MHz": {"HSE06": 6.65, "DD-PBE0": 6.65, "r²SCAN": 6.53, "PBEsol": 6.19}, "η_in_HSE06": 0.08}, {"nucleus": "¹⁹F", "count": 1, "role": "the defect's own", "place_Å": "-0.21 -1.27 -0.49", "from_the_nearest_atom_with_the_most_spin_Å": 2.76, "neighbours": "3 Hf at 2.17 to 2.28 Å and 1 O at 2.48 Å", "spin_on_each_atom": {"HSE06": 0.007, "DD-PBE0": 0.008, "r²SCAN": 0.007, "PBEsol": 0.008}, "spin_in_its_sphere_in_HSE06": {"p": 0.004}, "isotropic_a_MHz": {"HSE06": 21.5, "DD-PBE0": 21.1, "r²SCAN": 21.5, "PBEsol": 15.0}, "core's_part_of_a_in_HSE06_MHz": -6.64, "axial_b_MHz": {"HSE06": 12.3, "DD-PBE0": 12.4, "r²SCAN": 13.2, "PBEsol": 13.1}, "principal_values_in_HSE06_MHz": [46.0, 9.72, 8.69], "axis_of_b_in_HSE06": "-0.05 0.83 0.56"}, {"nucleus": "¹⁷O", "count": 1, "place_Å": "-0.18 0.51 3.07", "from_the_nearest_atom_with_the_most_spin_Å": 2.72, "neighbours": "3 Hf at 2.03 to 2.15 Å", "spin_on_each_atom": {"HSE06": 0.042, "DD-PBE0": 0.044, "r²SCAN": 0.049, "PBEsol": 0.062}, "spin_in_its_sphere_in_HSE06": {"s": 0.002, "p": 0.036}, "isotropic_a_MHz": {"HSE06": -15.5, "DD-PBE0": -15.2, "r²SCAN": -18.3, "PBEsol": -13.3}, "core's_part_of_a_in_HSE06_MHz": 5.83, "axial_b_MHz": {"HSE06": -7.19, "DD-PBE0": -7.37, "r²SCAN": -8.32, "PBEsol": -9.73}, "principal_values_in_HSE06_MHz": [-29.9, -8.5, -8.2], "axis_of_b_in_HSE06": "-0.13 0.07 0.99", "quadrupole_coupling_eQVzz/h_MHz": {"HSE06": 1.0, "DD-PBE0": 0.97, "r²SCAN": 0.89, "PBEsol": 0.93}, "η_in_HSE06": 0.78}, {"nucleus": "¹⁷⁷Hf", "count": 1, "place_Å": "1.61 -0.12 -0.23", "from_the_nearest_atom_with_the_most_spin_Å": 2.1, "neighbours": "5 O at 2.06 to 2.19 Å, 1 N at 2.10 Å and 1 F at 2.17 Å", "spin_on_each_atom": {"HSE06": 0.011, "DD-PBE0": 0.012, "r²SCAN": 0.009, "PBEsol": 0.013}, "spin_in_its_sphere_in_HSE06": {"s": -0.001, "p": 0.001, "d": 0.005}, "isotropic_a_MHz": {"HSE06": -23.7, "DD-PBE0": -23.3, "r²SCAN": -26.5, "PBEsol": -20.4}, "axial_b_MHz": {"HSE06": 2.69, "DD-PBE0": 2.71, "r²SCAN": 2.6, "PBEsol": 2.67}, "principal_values_in_HSE06_MHz": [-26.7, -26.0, -18.3], "axis_of_b_in_HSE06": "0.23 0.85 -0.48"}, {"nucleus": "¹⁷⁷Hf", "count": 1, "place_Å": "-1.51 2.47 0.21", "from_the_nearest_atom_with_the_most_spin_Å": 2.12, "neighbours": "6 O at 2.04 to 2.23 Å and 1 N at 2.12 Å", "spin_on_each_atom": {"HSE06": -0.003, "DD-PBE0": -0.003, "r²SCAN": -0.006, "PBEsol": -0.003}, "spin_in_its_sphere_in_HSE06": {"s": -0.001, "d": -0.006}, "isotropic_a_MHz": {"HSE06": -24.4, "DD-PBE0": -24.0, "r²SCAN": -27.4, "PBEsol": -21.0}, "axial_b_MHz": {"HSE06": -0.83, "DD-PBE0": -0.82, "r²SCAN": -0.88, "PBEsol": -0.6}, "principal_values_in_HSE06_MHz": [-26.0, -24.3, -22.8]}, {"nucleus": "¹⁷⁷Hf", "count": 1, "place_Å": "0.99 2.03 2.38", "from_the_nearest_atom_with_the_most_spin_Å": 2.18, "neighbours": "6 O at 2.03 to 2.24 Å and 1 N at 2.18 Å", "spin_on_each_atom": {"HSE06": -0.007, "DD-PBE0": -0.007, "r²SCAN": -0.009, "PBEsol": -0.006}, "spin_in_its_sphere_in_HSE06": {"s": -0.001, "p": -0.001, "d": -0.01}, "isotropic_a_MHz": {"HSE06": -19.3, "DD-PBE0": -19.0, "r²SCAN": -21.1, "PBEsol": -16.6}, "axial_b_MHz": {"HSE06": -0.55, "DD-PBE0": -0.54, "r²SCAN": -0.55, "PBEsol": -0.29}, "principal_values_in_HSE06_MHz": [-20.4, -18.9, -18.6], "axis_of_b_in_HSE06": "0.38 0.27 0.89"}, {"nucleus": "¹⁷O", "count": 1, "place_Å": "-0.27 3.91 -0.53", "from_the_nearest_atom_with_the_most_spin_Å": 2.87, "neighbours": "3 Hf at 2.04 to 2.14 Å", "spin_on_each_atom": {"HSE06": 0.028, "DD-PBE0": 0.028, "r²SCAN": 0.032, "PBEsol": 0.041}, "spin_in_its_sphere_in_HSE06": {"s": 0.001, "p": 0.023}, "isotropic_a_MHz": {"HSE06": -7.39, "DD-PBE0": -7.2, "r²SCAN": -9.29, "PBEsol": -5.9}, "core's_part_of_a_in_HSE06_MHz": 3.72, "axial_b_MHz": {"HSE06": -4.64, "DD-PBE0": -4.77, "r²SCAN": -5.42, "PBEsol": -6.32}, "principal_values_in_HSE06_MHz": [-16.7, -2.89, -2.61], "axis_of_b_in_HSE06": "-0.48 0.88 -0.04", "quadrupole_coupling_eQVzz/h_MHz": {"HSE06": -0.71, "DD-PBE0": -0.69, "r²SCAN": -0.66, "PBEsol": -0.73}, "η_in_HSE06": 0.65}, {"nucleus": "¹⁷O", "count": 1, "place_Å": "0.71 0.49 -2.09", "from_the_nearest_atom_with_the_most_spin_Å": 2.75, "neighbours": "3 Hf at 2.06 to 2.16 Å", "spin_on_each_atom": {"HSE06": 0.019, "DD-PBE0": 0.02, "r²SCAN": 0.025, "PBEsol": 0.036}, "spin_in_its_sphere_in_HSE06": {"s": 0.001, "p": 0.016}, "isotropic_a_MHz": {"HSE06": -3.81, "DD-PBE0": -3.69, "r²SCAN": -5.45, "PBEsol": -3.48}, "core's_part_of_a_in_HSE06_MHz": 2.74, "axial_b_MHz": {"HSE06": -3.47, "DD-PBE0": -3.6, "r²SCAN": -4.47, "PBEsol": -5.87}, "principal_values_in_HSE06_MHz": [-10.8, -0.51, -0.16], "axis_of_b_in_HSE06": "-0.23 0.70 0.67", "quadrupole_coupling_eQVzz/h_MHz": {"HSE06": 1.04, "DD-PBE0": 0.99, "r²SCAN": 0.77, "PBEsol": 0.6}, "η_in_HSE06": 0.51}], "agreement_between_methods": {"about": "Each is against HSE06. The overlap is 1 − Σ|s − s′|/Σ(|s| + |s′|) over all atoms, and is 1 where their spins are the same. The counts and the mean are over the shells above that have a principal value of 5 MHz or more in HSE06, and the mean is of the changes' sizes, in the principal value whose axis lies nearest to that of HSE06's largest. DD-PBE0 has nearly HSE06's share of exact exchange in this host, so their agreement is little test.", "DD-PBE0": {"overlap_of_the_atoms'_spins": 0.99, "shells_with_the_same_sign_of_a": "8 of 8", "same_strongest_shell": true, "mean_change_in_the_largest_principal_value_percent": 1}, "r²SCAN": {"overlap_of_the_atoms'_spins": 0.97, "shells_with_the_same_sign_of_a": "8 of 8", "same_strongest_shell": true, "mean_change_in_the_largest_principal_value_percent": 17}, "PBEsol": {"overlap_of_the_atoms'_spins": 0.91, "shells_with_the_same_sign_of_a": "8 of 8", "same_strongest_shell": true, "mean_change_in_the_largest_principal_value_percent": 16}}, "host_crystal": {"space_group": "P2_1/c", "primitive_cell_Å": ["5.1136 0.0000 -0.0068", "0.0000 5.1816 0.0000", "-0.8647 0.0000 5.2237"], "supercell_matrix": [[-1, 2, -1], [1, 2, 1], [2, -1, -1]], "nearest_image_Å": 12.4}, "run_times": ["a rough start in PBEsol or PBEsol+U, an HSE06 relaxation, and the couplings in HSE06 and then in the three other methods, in VASP (144 atoms): 5,807 s on 16 vCPUs (AMD EPYC)."]}